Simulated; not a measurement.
{"formula": "Mn2Ru(CN)6", "space_group": "P-31m", "property": "electric field gradients and quadrupole couplings", "method": {"name": "r²SCAN", "program": "dft", "known_error": "In our tests on 74 crystals, none a known magnet or with a U, 83 quadrupole couplings lay typically 10% from the measured ones, but small ones can be far off, and in four salts with nearly degenerate d orbitals Fe's Mössbauer splittings were mostly 1.6 to 3 times too large."}, "notes": ["The gradients are for atoms at rest. Vzz is the tensor's principal value of largest size. A coupling is the size of eQVzz/h, for the isotope's tabulated quadrupole moment Q (Stone, IAEA, INDC(NDS)-0833, 2021).", "The gradients are those of the magnetic state, whose order, uneven filling of the orbitals or slight distortion can give a site a gradient or an asymmetry that the structure's symmetry forbids. Where it makes a site's atoms differ, the largest is given. An NQR line leaves out the hyperfine field of that order, which would split it.", "The remaining notes are on the crystal's structure and ground state.", "r²SCAN can choose the wrong magnetic order, or give one to a crystal that really has none."], "caution": "The crystal's structure or ground state is in some doubt; see the notes after the results.", "structure": {"cell": {"a": 6.022, "c": 6.742}, "sites": [["Mn", "2c", "1/3", "2/3", 0], ["Ru", "1b", 0, 0, 0.5], ["C", "6k", 0.2577, 0, 0.3133], ["N", "6k", 0.3885, 0, 0.1842]], "relaxed_in": "r²SCAN", "starting_structure": "a calculated one from the Open Quantum Materials Database"}, "values": {"sites": {"Mn": {"Vzz_1e21_V_per_m2": 0.195, "asymmetry": 0.0, "Vzz_axis": "along c", "isotope": "55Mn", "quadrupole_coupling_size_MHz": 1.55, "highest_NQR_line_MHz": 0.466}, "Ru": {"Vzz_1e21_V_per_m2": -2.93, "asymmetry": 0.0, "isotope": "101Ru", "quadrupole_coupling_size_MHz": 32.6, "highest_NQR_line_MHz": 9.78}, "C": {"Vzz_1e21_V_per_m2": -6.73, "asymmetry": 0.16}, "N": {"Vzz_1e21_V_per_m2": -4.85, "asymmetry": 0.01, "isotope": "14N", "quadrupole_coupling_size_MHz": 2.4, "highest_NQR_line_MHz": 1.8}}}, "ground_state": {"method": "r²SCAN", "program": "dft", "energy_above_hull_meV_per_atom": 149, "magnetic_order": "antiferromagnetic"}, "notes_on_the_results": {"notes": ["By Löwdin's projections, Mn's d orbitals hold 5.20 electrons, and dxy + dx²−y² − (dxz + dyz)/2 − dz² is 0.00, with z along the axis of Vzz. These counts move charge from anions to cations, so they compare only between sites with like neighbours, and to about 0.03 electron. A positive imbalance makes Vzz more positive, but uneven p orbitals, which aren't counted, often outweigh it.", "The remaining notes are on the crystal's structure and ground state.", "Without a U, the gap in r²SCAN of a compound with moments on an open d shell can be several times too narrow."]}, "run_times": {"this_property": ["r²SCAN single point with electric field gradients (30 atoms, 96 k-points, spin-polarised): 17 s on 16 vCPUs (Intel Xeon).", "r²SCAN single point (30 atoms, 96 k-points, spin-polarised): 17 s on 16 vCPUs (AMD EPYC).", "Together these used 9.1 vCPU-minutes."]}}